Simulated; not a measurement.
{"formula": "UNb2O7", "space_group": "Cmcm", "property": "orbital make-up of the electronic states", "method": {"name": "r²SCAN+U (U = 1 eV on uranium), with Löwdin's projections of the states", "program": "dft", "known_error": "We haven't tested it with a U on an f shell, and without a U another choice of orbitals often changes a share by 10 to 60% of itself, and typically moves a centre by 0.1 eV, or by 0.3 for an early metal's d and 0.7 for a metal's p."}, "notes": ["The DFT code projects the states on free atoms' orbitals, made orthogonal by Löwdin's method, and our own script averages over energy, so counts and shares are approximate.", "A shell's centre is the mean energy of the middle 80% of its filled states, over all its element's atoms, and its marks are the means around their 10% and 90% points. Its count includes its share of the bonds, so a formally empty shell has one too.", "What a shell has below the lowest energy that is counted, as in the 2s bands of N, O and F, is left out, so its count can be short.", "Energies are from the Fermi level, and states are counted down to −12 eV. A shell may have gaps between its marks, so its centre is a mean and needn't be a level. Weight in a distant band can pull a mark far out, and the centre too.", "The U lowers the filled states of the shell that it acts on and raises the empty ones, so these figures depend on its size.", "In reality the 5f states of U are much changed by spin–orbit coupling and by correlation, which are left out, so their figures are only a rough guide.", "Densities of states are of both spins, and are converged to about 5%, except beside narrow peaks and in dips. Those at the Fermi level are averaged over about 0.1 eV, so beside a steep edge they take in its tail.", "The rest of the states lies in shells that aren't named, such as most elements' outer s, or in no orbital, as between the atoms. Most metals' empty p shells aren't projected on, so their neighbours' counts and shares take in part of that weight.", "The d shell of U is wide enough to take in part of the neighbours' states, so its weight in the filled states and at the Fermi level can be too high.", "The remaining notes are on the crystal's structure and ground state.", "The ground state's moments on uranium are the spins alone, without the orbital moments that spin–orbit coupling brings. The real moments on uranium, and their order, may be quite different, or they may vanish.", "r²SCAN+U can choose the wrong magnetic order, or give one to a crystal that really has none."], "caution": "The crystal's structure or ground state is in some doubt; see the notes after the results.", "structure": {"cell": {"a": 3.809, "b": 21.263, "c": 6.447}, "sites": [["U", "4c", 0, 0.1439, 0.25], ["Nb", "4c", 0, 0.336, 0.25], ["Nb", "4c", 0, 0.9763, 0.25], ["O", "4c", 0, 0.2514, 0.25], ["O", "4c", 0, 0.4529, 0.25], ["O", "4c", 0, 0.8639, 0.25], ["O", "8f", 0, 0.051, 0.0638], ["O", "8f", 0, 0.3472, 0.5506]], "relaxed_in": "r²SCAN+U (U = 1 eV on uranium)", "starting_structure": "a measured one from the Crystallography Open Database"}, "values": {"filled_shells": {"U 6d": {"electrons_per_atom": 1.3, "centre_eV": -5.86, "lower_mark_eV": -7.5, "upper_mark_eV": -4.0}, "U 5f": {"electrons_per_atom": 2.6, "centre_eV": -1.92, "lower_mark_eV": -5.2, "upper_mark_eV": -0.6}, "Nb 4d": {"electrons_per_atom": 2.5, "centre_eV": -6.42, "lower_mark_eV": -7.8, "upper_mark_eV": -4.4}, "O 2p": {"electrons_per_atom": 4.8, "centre_eV": -5.03, "lower_mark_eV": -7.3, "upper_mark_eV": -3.3}}, "states_at_the_fermi_level_per_eV_per_atom": 0.023, "mean_states_per_eV_per_atom_in_ranges_from_the_fermi_level": {"−1.5 to 0 eV": 0.13, "−0.3 to 0 eV": 0.028, "0 to 0.3 eV": 0.046, "0 to 1.5 eV": 0.4}, "shares_at_the_fermi_level_percent": {"Nb 4d": 69, "U 5f": 21, "O 2p": 8, "U 6d": 1, "the rest": 1}, "states_at_the_fermi_level_per_eV_per_atom_of_its_element": {"U 6d": 0.001, "U 5f": 0.049, "Nb 4d": 0.081, "O 2p": 0.003}}, "ground_state": {"method": "r²SCAN+U", "program": "dft", "energy_above_hull_meV_per_atom": 0, "magnetic_order": "ferromagnetic", "kind_of_order_is_decided_in_this_method": false}, "notes_on_the_results": {"notes": ["Within 1.5 eV of the Fermi level the density of states, per eV and atom and averaged over about 0.1 eV, is highest (1.00) at +1.20 eV. Unaveraged, it is under 0.002, as in a gap or a very light band, from about −2.73 to −1.18 eV.", "The remaining notes are on the crystal's structure and ground state.", "The magnetic order is undecided, since the lowest states are too close to rank with confidence.", "The gap depends on the order: in r²SCAN+U and on the same k-points, another state, with opposed spins and no net moment, has a gap of 0.35 eV.", "The electrons with a U may settle in several states, and this is the lowest that a search found in this cell.", "The crystal comes out as a metal with its U, which suits insulators: a U favours moments, and an order of charges or orbitals that would open a gap can be missed."]}, "run_times": {"this_property": ["r²SCAN+U single point with density of states (20 atoms, 600 k-points, 3,240-point k-mesh for the density of states, spin-polarised): 4.2 min on 16 vCPUs (AMD EPYC)."]}}